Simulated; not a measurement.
{"material": "amorphous SiO₂/largely crystalline HfO₂ with an oxide layer of 75% Ge and 25% Y", "family": "dipole layers between amorphous silica and largely crystalline hafnia", "design": {"dopant": "Ge", "codopant": "Y", "share": 25}, "added_cations_1e14_per_cm2": {"Ge": 5.44, "Y": 1.81}, "method": "Learned potentials made this structure. NEP89 quenched the two films, and PET-MAD relaxed them, and then, with every mass set to 25 u, melted the middle of the stack at 5000 K, held it at 3200 K for 4.5 ps, cooled it to 1400 K in 9 ps and then to 100 K, and relaxed it. r²SCAN at 500 eV (PAW, Γ point, dipole correction) then relaxed it for up to 12 steps, towards 0.12 eV/Å. Atoms tagged 0 stayed where the potentials put them, and those tagged 2 moved as one body. The undoped stacks' and crystalline oxides' values were calculated beforehand in the DFT code, with the same PAW files. A threshold shift is the vacuum step of a blank, which is the same stack with a layer of HfO₂, less this stack's.", "check_against_measurements": "This method missed its check: for six elements, differences between mean shifts were 0.32 V off, where 0.25 was allowed and predicting no change gives 0.44. That supports a large change's direction, and not its size. The other quantities are unchecked. No measured shift was compared for Ge. Measured with Y alone, in other stacks: −0.14 V for 0.1 nm of its oxide, and −0.22 V for 0.7 nm (Zheng et al., IEEE Transactions on Electron Devices, 2022).", "limits": "There is no silicon channel, gate metal or fixed charge, and the layer was put at the interface by hand. The potentials have no explicit long-range electrostatics. PET-MAD's energies favour large dipoles more than r²SCAN's do, so it probably exaggerates differences between layers. The slab's free faces can set its gap. The melt's height is fixed by an assumed volume for each oxide, which the added thickness mostly repeats.", "note": "This is one small glass. Its step scatters from glass to glass by 0.6 to 1.2 V, depending on the layer, so only the mean of many is a prediction. A state's shares are as the DFT code divides it among the atoms, and another division would give other shares.", "zero_of_the_shifts": "The blank only adds HfO₂ to HfO₂, which should shift nothing, yet its vacuum step lies 0.26 ± 0.05 V from that of the stack with no layer, for an unknown cause. So the zero of these shifts is unsure by about that much, and those from the blank were mostly more negative than the measured ones. This layer's mean shift is negative from the blank and positive from the stack with no layer, so the calculation doesn't show which way it moves a threshold.", "threshold_shift_of_all_cells_V": {"mean": -0.084, "standard_error": 0.071, "cells": 126, "mean_from_the_stack_with_no_layer": 0.177}, "r2SCAN": {"vacuum_step_hafnia_less_silica_eV": -1.482, "slab_gap_eV": 4.402, "highest_filled_state_shares": {"O": 0.94, "Si": 0.02, "Hf": 0.03, "Ge": 0.0, "Y": 0.01}, "lowest_empty_state_shares": {"O": 0.62, "Si": 0.05, "Hf": 0.09, "Ge": 0.23, "Y": 0.03}, "threshold_shift_V": -0.106, "largest_force_left_eV_per_angstrom": 0.105, "dopants": {"Ge": {"effective_coordination_number": 3.95, "oxygen_bond_angstrom": 1.75, "share_of_its_oxygens_on_Si": 0.5, "share_of_its_oxygens_on_Hf": 0.25}, "Y": {"effective_coordination_number": 5.3, "oxygen_bond_angstrom": 2.275, "share_of_its_oxygens_on_Si": 0.1, "share_of_its_oxygens_on_Hf": 0.5}}, "Si_O_Si_bridges": 42, "oxygens_on_one_Si": 12, "O_O_bonds": 0}, "structure_from_the_learned_potentials": {"cell_angstrom": [10.5, 10.5, 29.0], "elements": "O Si O O Si O O O O O O O Si Si O O Si Si O O Si O O O O O O Si Si O Si Si O Si Si Si O Si O O O Si Si O O O O O Si Si O O Si Si O O O O O O Si O O O O Si O O O O Si O O O O Hf O O Hf O O O O O O O Hf O O O O O O Hf O O O O Hf O O O Hf Hf O O Hf Hf O O O O O O O O Hf O Hf O Hf Hf O Hf O Hf O Hf O Hf Hf O Hf O O Hf O Hf Hf O O Hf O Hf O O O Ge Ge O O O Ge O Ge O O O Y O Ge Ge O Y O O O", "tags": "11101010001001110000010010011111101100010101111100010010000101001011001012222211221111222121212211221211112221111112122212222121211121212221121111111111111111111111111", "positions_angstrom": [[2.081, 5.181, 9.907], [1.536, 8.549, 14.141], [10.356, 1.189, 10.3], [10.174, 3.996, 5.127], [5.87, 1.66, 11.841], [6.128, 1.006, 5.605], [5.898, 1.265, 10.257], [4.032, 7.667, 8.228], [0.287, 7.834, 7.443], [8.171, 8.088, 7.792], [4.212, 1.778, 12.101], [9.475, 1.37, 5.518], [5.433, 10.312, 6.499], [2.905, 3.949, 9.289], [8.172, 9.922, 10.949], [8.567, 7.56, 12.033], [9.619, 8.668, 8.193], [2.504, 10.096, 6.761], [2.319, 4.42, 5.505], [2.261, 8.677, 5.959], [0.765, 8.012, 5.898], [7.229, 7.342, 9.902], [1.303, 0.606, 6.388], [10.314, 9.224, 5.288], [7.471, 8.466, 14.379], [5.412, 8.695, 6.182], [7.575, 3.194, 5.429], [2.053, 6.47, 10.845], [3.788, 8.283, 12.056], [4.158, 3.768, 10.28], [5.896, 7.905, 14.362], [8.778, 0.904, 10.547], [10.154, 3.873, 9.691], [4.936, 7.294, 6.924], [4.391, 3.412, 11.829], [0.607, 2.633, 10.213], [6.409, 2.52, 7.731], [6.594, 1.3, 8.792], [6.242, 6.45, 7.371], [1.91, 2.66, 9.229], [8.523, 5.543, 8.351], [8.354, 8.311, 10.653], [10.264, 0.127, 6.172], [8.154, 1.3, 9.126], [1.197, 2.819, 11.699], [2.416, 8.796, 12.779], [3.445, 6.717, 11.671], [5.084, 8.427, 13.022], [9.132, 2.937, 5.835], [0.816, 5.0, 5.759], [6.099, 10.469, 7.982], [1.909, 7.738, 9.848], [6.217, 2.586, 6.106], [9.75, 4.507, 8.225], [0.778, 6.283, 11.847], [9.269, 3.171, 7.439], [0.504, 5.069, 7.357], [4.152, 6.164, 6.048], [0.719, 6.55, 5.195], [3.989, 9.039, 10.6], [3.755, 4.588, 6.278], [5.229, 8.371, 15.753], [2.544, 9.824, 8.353], [3.454, 4.271, 7.842], [1.224, 5.665, 18.69], [7.463, 6.754, 8.364], [6.009, 3.332, 12.047], [8.214, 1.907, 11.719], [3.888, 0.28, 6.358], [4.923, 3.544, 5.78], [3.149, 8.602, 9.249], [9.679, 10.195, 7.635], [9.139, 0.845, 20.193], [2.754, 2.515, 21.853], [0.028, 2.507, 22.048], [4.158, 7.757, 22.343], [2.786, 0.758, 23.804], [8.038, 0.759, 23.804], [10.244, 4.285, 18.407], [3.432, 6.779, 17.879], [0.022, 6.004, 22.052], [8.032, 4.258, 23.819], [3.513, 5.272, 15.684], [0.573, 4.404, 16.538], [10.429, 8.774, 13.846], [5.88, 6.274, 14.308], [9.405, 4.254, 22.343], [2.782, 4.256, 23.814], [0.347, 0.752, 23.863], [0.692, 4.185, 13.878], [2.745, 6.001, 21.856], [5.694, 3.706, 15.33], [7.995, 6.001, 21.858], [7.679, 5.955, 19.779], [8.004, 2.517, 21.858], [0.028, 9.502, 22.044], [3.569, 4.285, 20.081], [5.959, 6.078, 17.116], [1.495, 2.506, 23.436], [8.034, 7.755, 23.809], [1.473, 7.974, 19.713], [5.593, 7.761, 23.873], [5.278, 7.905, 17.699], [10.436, 0.948, 18.582], [9.152, 2.562, 18.012], [9.192, 4.215, 20.21], [4.158, 4.258, 22.343], [6.746, 2.51, 23.44], [5.274, 9.506, 22.051], [0.96, 2.852, 19.147], [6.668, 0.812, 19.886], [5.216, 0.952, 16.108], [9.05, 7.761, 20.253], [3.587, 1.934, 17.948], [9.068, 6.023, 18.276], [0.343, 7.755, 23.868], [1.912, 6.012, 16.579], [5.598, 0.758, 23.866], [9.41, 7.753, 22.34], [5.591, 4.258, 23.872], [7.802, 9.496, 19.644], [4.164, 0.76, 22.339], [2.782, 7.754, 23.811], [6.742, 6.007, 23.443], [5.279, 2.51, 22.05], [7.708, 2.586, 19.655], [5.271, 6.009, 22.057], [2.85, 9.45, 19.762], [2.752, 9.505, 21.855], [2.866, 6.178, 19.726], [10.356, 7.672, 18.558], [2.003, 2.045, 14.515], [1.494, 9.502, 23.435], [4.046, 7.778, 20.245], [8.004, 9.505, 21.856], [2.794, 2.407, 19.681], [0.34, 4.253, 23.869], [9.415, 0.754, 22.338], [6.744, 9.506, 23.437], [4.046, 0.731, 20.206], [6.662, 4.275, 19.745], [1.49, 6.002, 23.44], [6.636, 7.608, 19.363], [5.288, 0.719, 18.348], [3.361, 4.149, 12.841], [3.89, 9.613, 18.025], [9.474, 9.539, 18.364], [6.34, 2.288, 16.048], [8.121, 1.366, 13.464], [6.528, 9.623, 18.007], [0.685, 7.552, 16.818], [1.637, 6.857, 14.461], [5.247, 5.352, 15.683], [0.778, 1.073, 16.779], [8.942, 7.851, 13.694], [9.418, 6.216, 14.159], [1.554, 0.457, 19.594], [6.566, 2.31, 17.812], [2.918, 0.703, 16.053], [7.876, 2.113, 15.144], [1.975, 3.14, 13.196], [0.494, 5.866, 13.504], [6.478, 0.795, 13.108], [10.364, 2.452, 15.438], [2.2, 9.382, 15.291], [9.761, 1.098, 13.802], [9.726, 8.388, 9.769]]}, "structure_after_r2SCAN": {"cell_angstrom": [10.5, 10.5, 29.0], "elements": "O Si O O Si O O O O O O O Si Si O O Si Si O O Si O O O O O O Si Si O Si Si O Si Si Si O Si O O O Si Si O O O O O Si Si O O Si Si O O O O O O Si O O O O Si O O O O Si O O O O Hf O O Hf O O O O O O O Hf O O O O O O Hf O O O O Hf O O O Hf Hf O O Hf Hf O O O O O O O O Hf O Hf O Hf Hf O Hf O Hf O Hf O Hf Hf O Hf O O Hf O Hf Hf O O Hf O Hf O O O Ge Ge O O O Ge O Ge O O O Y O Ge Ge O Y O O O", "tags": "11101010001001110000010010011111101100010101111100010010000101001011001012222211221111222121212211221211112221111112122212222121211121212221121111111111111111111111111", "positions_angstrom": [[2.071, 5.189, 9.943], [1.349, 8.724, 14.063], [10.366, 1.187, 10.268], [10.174, 3.996, 5.127], [5.721, 1.575, 11.819], [6.128, 1.006, 5.605], [5.859, 1.243, 10.24], [4.032, 7.667, 8.228], [0.287, 7.834, 7.443], [8.171, 8.088, 7.792], [4.079, 1.724, 12.047], [9.475, 1.37, 5.518], [5.433, 10.312, 6.499], [2.894, 3.969, 9.294], [8.175, 9.949, 10.93], [8.413, 7.603, 12.039], [9.619, 8.668, 8.193], [2.504, 10.096, 6.761], [2.319, 4.42, 5.505], [2.261, 8.677, 5.959], [0.765, 8.012, 5.898], [7.194, 7.364, 9.879], [1.303, 0.606, 6.388], [10.314, 9.224, 5.288], [7.307, 8.622, 14.376], [5.412, 8.695, 6.182], [7.575, 3.194, 5.429], [1.979, 6.506, 10.84], [3.634, 8.392, 12.062], [4.135, 3.775, 10.303], [5.71, 8.135, 14.383], [8.789, 0.931, 10.56], [10.147, 3.881, 9.686], [4.936, 7.294, 6.924], [4.306, 3.371, 11.849], [0.595, 2.64, 10.2], [6.409, 2.52, 7.731], [6.594, 1.3, 8.792], [6.242, 6.45, 7.371], [1.91, 2.674, 9.236], [8.523, 5.543, 8.351], [8.31, 8.336, 10.636], [10.264, 0.127, 6.172], [8.143, 1.329, 9.146], [1.13, 2.854, 11.7], [2.234, 8.94, 12.702], [3.31, 6.806, 11.743], [4.898, 8.63, 13.042], [9.132, 2.937, 5.835], [0.816, 5.0, 5.759], [6.099, 10.469, 7.982], [1.875, 7.732, 9.793], [6.217, 2.586, 6.106], [9.75, 4.507, 8.225], [0.655, 6.354, 11.788], [9.269, 3.171, 7.439], [0.504, 5.069, 7.357], [4.152, 6.164, 6.048], [0.719, 6.55, 5.195], [3.916, 9.069, 10.589], [3.755, 4.588, 6.278], [5.053, 8.66, 15.76], [2.544, 9.824, 8.353], [3.454, 4.271, 7.842], [0.942, 5.986, 18.655], [7.463, 6.754, 8.364], [5.913, 3.225, 12.105], [8.287, 1.948, 11.735], [3.888, 0.28, 6.358], [4.923, 3.544, 5.78], [3.127, 8.596, 9.231], [9.679, 10.195, 7.635], [8.872, 1.183, 20.151], [2.473, 2.862, 21.804], [-0.253, 2.854, 21.999], [3.877, 8.104, 22.295], [2.505, 1.106, 23.756], [7.757, 1.106, 23.756], [9.972, 4.61, 18.327], [3.159, 7.103, 17.832], [-0.259, 6.351, 22.004], [7.751, 4.605, 23.77], [3.292, 5.446, 15.738], [0.328, 4.696, 16.479], [10.248, 8.909, 13.749], [5.637, 6.516, 14.36], [9.124, 4.601, 22.295], [2.501, 4.603, 23.765], [0.066, 1.099, 23.814], [0.547, 4.338, 13.818], [2.465, 6.348, 21.807], [5.619, 4.03, 15.332], [7.714, 6.349, 21.809], [7.422, 6.271, 19.723], [7.724, 2.865, 21.809], [-0.252, 9.849, 21.996], [3.284, 4.628, 20.036], [5.697, 6.375, 17.17], [1.215, 2.854, 23.387], [7.754, 8.102, 23.76], [1.203, 8.326, 19.618], [5.313, 8.109, 23.824], [5.014, 8.208, 17.709], [10.187, 1.282, 18.56], [8.911, 2.868, 17.944], [8.933, 4.559, 20.148], [3.877, 4.605, 22.294], [6.466, 2.857, 23.392], [4.994, 9.853, 22.003], [0.698, 3.188, 19.086], [6.404, 1.152, 19.863], [4.97, 1.24, 16.06], [8.796, 8.086, 20.198], [3.344, 2.266, 17.913], [8.792, 6.347, 18.203], [0.063, 8.102, 23.819], [1.67, 6.286, 16.532], [5.317, 1.105, 23.817], [9.129, 8.1, 22.292], [5.31, 4.605, 23.823], [7.553, 9.824, 19.606], [3.883, 1.107, 22.291], [2.502, 8.102, 23.762], [6.461, 6.354, 23.395], [4.998, 2.858, 22.002], [7.46, 2.907, 19.604], [4.99, 6.357, 22.008], [2.574, 9.795, 19.723], [2.472, 9.852, 21.806], [2.582, 6.518, 19.672], [10.08, 7.986, 18.473], [1.802, 2.208, 14.541], [1.214, 9.849, 23.387], [3.77, 8.128, 20.185], [7.724, 9.852, 21.807], [2.529, 2.746, 19.627], [0.06, 4.601, 23.821], [9.134, 1.101, 22.289], [6.464, 9.854, 23.389], [3.789, 1.063, 20.159], [6.408, 4.585, 19.7], [1.21, 6.349, 23.391], [6.374, 7.933, 19.364], [5.036, 1.052, 18.323], [3.307, 4.137, 12.865], [3.608, 9.95, 17.967], [9.218, 9.867, 18.331], [6.137, 2.536, 15.979], [8.013, 1.436, 13.443], [6.254, 9.936, 18.007], [0.424, 7.824, 16.747], [1.467, 7.035, 14.41], [5.021, 5.606, 15.738], [0.568, 1.311, 16.781], [8.76, 7.977, 13.685], [9.279, 6.359, 14.178], [1.29, 0.81, 19.598], [6.356, 2.581, 17.747], [2.689, 0.865, 16.062], [7.642, 2.304, 15.035], [1.833, 3.264, 13.2], [0.331, 6.021, 13.456], [6.439, 0.723, 13.015], [10.166, 2.672, 15.418], [2.002, 9.563, 15.215], [9.61, 1.155, 13.946], [9.701, 8.37, 9.774]]}, "run_times": ["melt and quench of 2 cells with the learned potential PET-MAD, 64 runs (167 atoms): 2,322 to 6,673 s each on 4 vCPUs (AMD EPYC, Intel Xeon).", "r²SCAN relaxation, 127 runs (167 atoms): 107 to 737 s each on 16 vCPUs (AMD EPYC, Intel Xeon).", "HSE06 single point, 4 runs (167 atoms): 471 to 529 s each on 16 vCPUs (AMD EPYC)."]}